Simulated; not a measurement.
{"formula": "Zn2TeSe", "space_group": "P3m1", "property": "point defect", "of": {"defect": "Nd on Zn's site", "site": ["Zn", "1a", 0, 0, 0]}, "method": {"name": "HSE06 supercell at one k-point, with the atoms held where r²SCAN+rVV10 left them after a search in PBEsol, and corrected for its size, with the 4f electrons of Nd held in the core, as many as Nd³⁺ has", "program": "VASP 6.6.1, with our DFT code for the band gap and the permittivities, and pydefect 0.10.1 for the correction", "known_error": "This sort of defect wasn't checked systematically, but donors' levels deeper than 0.1 eV were 0.3 eV from measured ones on average, and anion vacancies' 0.5 eV; any level at which the 4f shell of Nd gains or loses an electron is missing, and so is any charge that needs one."}, "notes": ["Charges from +1 to −1 were calculated, in a supercell of 48 atoms whose images lie 10.7 Å apart. There, at one mean-value k-point, away from Γ, VASP relaxed twelve defect structures with PBEsol, and then, with r²SCAN+rVV10, the best at each charge that the defect held. A relaxation stops, often at its first step in the second functional, once it is predicted to gain under 4 meV more in the first or 8 meV in the second, and that gain is counted. One that runs out of steps may have up to 50 meV left. The size correction (after Kumagai and Oba) uses a static permittivity of 9.7 to 10.1 by axis. Of two sites it is on the one that is lowest at a charge of +1, by 1.26 eV in PBEsol. Its other charges were started only there, and on another site its levels may differ.", "Only the nearest neighbours are listed, so longer bonds may be left out.", "A shallow level's depth isn't the hybrid's own, since the model takes its mass and permittivity from the study in r²SCAN.", "The remaining notes are on the crystal's structure and ground state.", "Without spin–orbit coupling, a narrow gap in r²SCAN+rVV10 of a compound of Sb, Te, Hg or Tl can be too wide as well as too narrow.", "With spin–orbit coupling a gap in r²SCAN+rVV10 is usually too narrow, so it needn't be nearer the real one than the gap without."], "caution": "Some of these results are doubtful; see the notes after them.", "structure": {"cell": {"a": 4.139, "c": 6.809}, "sites": [["Zn", "1a", 0, 0, 0], ["Zn", "1b", "1/3", "2/3", 0.4679], ["Te", "1a", 0, 0, 0.613], ["Se", "1b", "1/3", "2/3", 0.1092]], "relaxed_in": "r²SCAN+rVV10", "starting_structure": "a calculated one from the Alexandria database"}, "values": {"host_band_gap_eV": 1.5, "stable_charges": [1, 0], "transition_levels": [{"charges": "+1/0", "above_valence_band_eV": 1.48, "below_conduction_band_eV": 0.02, "kind": "shallow donor"}]}, "ground_state": {"method": "r²SCAN+rVV10", "program": "our DFT code", "energy_above_hull_meV_per_atom": 36, "magnetic_order": "none"}, "notes_on_the_results": {"notes": ["VASP then ran HSE06 on two of the defect's structures and on the perfect cell, with the atoms held. Those are the states that were stable in r²SCAN or might become so, and the hybrid hasn't tested any other charge. The valence-band top is the perfect cell's highest level, moved by r²SCAN's step from its k-point to the true top, and the gap of 1.5 eV is HSE06's by our DFT code. These values leave out spin–orbit coupling, which narrows the ground state's gap by 0.26 eV.", "As the Fermi level rises through the gap, the defect's charge goes from +1 to 0. (+1/0) is shallow: no deeper state of its electron was found, and a hydrogen-like model with a calculated band mass of 0.15 free-electron masses binds it by roughly 0.021 eV. No negative state was found to be stable in the gap.", "Counting from the valence-band top, the study from r²SCAN+rVV10's energies, in the same gap, has (+1/0) shallow, about 0.021 eV from the conduction-band bottom by a hydrogen-like model.", "At a charge of +1, it has 3 Se at 2.84 Å and 2 Te at 3.16 to 3.29 Å, where Zn had 3 Se at 2.50 Å and 1 Te at 2.63 Å, and lies 0.7 Å off the site.", "In HSE06 some of the charge is in a band at a charge of 0, so that state is left out.", "The 4f electrons of Nd are held in the core, so any band edge, level or trapping that they would bring is left out. At a charge of −1 the extra electrons spread widely from each of the search's usual starting structures that settled in PBEsol, whose conduction band lies too low. So four distorted starting structures were relaxed again at a k-point where that band lies 0.48 eV higher. The lowest structure that kept those electrons localised was relaxed in r²SCAN+rVV10 at the usual k-point, and kept them there too.", "These further numbers aren't settled. A state at a charge of 0 isn't counted, since some of the charge is in a band. If it is counted, then by HSE06's own states, at +1 and 0, (+1/0) lies 0.74 eV inside the conduction band. The energy of so spread an electron depends on the cell. At its one k-point, the perfect crystal's lowest empty level lies 1.05 eV above the conduction-band bottom, and the electron gains up to 0.11 eV by exchange with itself.", "The remaining notes are on the crystal's structure and ground state.", "Another structure of this formula, one from Alexandria in space group I-42d, lies 22 meV per atom below the crystal."]}, "run_times": {"this_property": ["Our DFT code, r²SCAN single point, 2 runs (4 atoms): 5 s (144 k-points) and 7 s (450 k-points) on 4 vCPUs (AMD EPYC).", "Our DFT code, r²SCAN single point with band energies, 2 runs (4 atoms, 144 k-points): 5 s (bands at 4 k-points) and 9 s (bands at 82 k-points) on 4 vCPUs (AMD EPYC).", "Our DFT code, HSE06 single point (4 atoms, 196 k-points): 19 s on 16 vCPUs (AMD EPYC).", "Our DFT code, r²SCAN single point with band energies (4 atoms, 240 k-points, bands at 4 k-points): 5 s on 4 vCPUs (AMD EPYC).", "Our DFT code, r²SCAN DFPT Γ-point phonons, permittivity and Born charges with their ground state (4 atoms, 288 k-points, 972-point k-mesh for the density and further k-points of its own for the field's response): 25 s on 16 vCPUs (AMD EPYC).", "pydefect, finite-size charge corrections, 14 runs: 2 s each on 4 vCPUs (AMD EPYC), summing to 28 s.", "Its runs, timed or not, include those on the perfect crystal, and the semilocal search for the defect's structures."]}}